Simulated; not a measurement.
{"formula": "Ta2VO6", "space_group": "C2/m", "property": "infrared spectrum", "method": {"name": "r²SCAN+U (U = 1 eV on V), from the harmonic vibrations at Γ and the Born charges, with those charges from Berry phases, and with the electronic permittivity in HSE06", "program": "dft", "known_error": "In our tests of r²SCAN on 200 measured infrared and Raman lines of 41 crystals, half of the frequencies were within 1.6% and nine in ten within 7%, soft ones worst, but no intensity was compared with a measurement; none of those tests was on a magnet."}, "notes": ["In our tests HSE06's electronic permittivity was 5% below the measured one in MnO, and 7 to 25% below PBEsol+U's in four oxides.", "By symmetry, the optical modes are 8Ag + 4Bg, seen in Raman spectra alone; and 4Au + 8Bu, seen in infrared spectra alone.", "Only a few kinds of bond are examined in naming a mode's motion, so it may also stretch others.", "The lines are at their harmonic, transverse frequencies. Stability away from Γ wasn't calculated. Intensities are areas, averaged over directions and for a mole of the formula as it's written. A relative one has the largest as 100, and is null where symmetry forbids the line. Brackets give the direction of the field that is absorbed. Only the main shares of the kinetic energy are given.", "The values leave out spin–orbit coupling.", "The remaining notes are on the crystal's structure and ground state.", "In our tests on oxides, the gap in r²SCAN with a U missed measured ones by 0.5 eV on average, and was about as often too wide as too narrow.", "r²SCAN+U can choose the wrong magnetic order, or give one to a crystal that really has none."], "caution": "The crystal's structure or ground state is in some doubt; see the notes after the results.", "values": {"infrared_active_lines": 12, "strongest_line_cm-1": 605, "its_intensity_km_per_mol": 2655, "total_intensity_km_per_mol": 8763, "highest_polar_longitudinal_frequency_cm-1": 875, "lines": [{"frequency_cm-1": 123, "symmetry": "Bg", "relative_intensity": null, "raman_active": true, "kinetic_energy": "Ta 97%"}, {"frequency_cm-1": 126, "symmetry": "Au (∥ b)", "relative_intensity": 0, "raman_active": false, "kinetic_energy": "V 78%, Ta 16%"}, {"frequency_cm-1": 137, "symmetry": "Ag", "relative_intensity": null, "raman_active": true, "kinetic_energy": "Ta 86%"}, {"frequency_cm-1": 186, "symmetry": "Bu (⊥ b)", "relative_intensity": 4, "raman_active": false, "kinetic_energy": "V 64%, O 27%"}, {"frequency_cm-1": 188, "symmetry": "Ag", "relative_intensity": null, "raman_active": true, "kinetic_energy": "Ta 85%"}, {"frequency_cm-1": 214, "symmetry": "Au (∥ b)", "relative_intensity": 27, "raman_active": false, "kinetic_energy": "O 85%"}, {"frequency_cm-1": 214, "symmetry": "Bg", "relative_intensity": null, "raman_active": true, "kinetic_energy": "O 100%"}, {"frequency_cm-1": 232, "symmetry": "Bu (⊥ b)", "relative_intensity": 39, "raman_active": false, "kinetic_energy": "O 71%, V 19%"}, {"frequency_cm-1": 240, "symmetry": "Bu (⊥ b)", "relative_intensity": 3, "raman_active": false, "kinetic_energy": "O 52%, V 40%"}, {"frequency_cm-1": 269, "symmetry": "Ag", "relative_intensity": null, "raman_active": true, "kinetic_energy": "O 94%"}, {"frequency_cm-1": 273, "symmetry": "Bg", "relative_intensity": null, "raman_active": true, "kinetic_energy": "O 99%"}, {"frequency_cm-1": 290, "symmetry": "Bu (⊥ b)", "relative_intensity": 8, "raman_active": false, "kinetic_energy": "O 48%, V 44%"}, {"frequency_cm-1": 301, "symmetry": "Ag", "relative_intensity": null, "raman_active": true, "kinetic_energy": "O 92%"}, {"frequency_cm-1": 301, "symmetry": "Au (∥ b)", "relative_intensity": 6, "raman_active": false, "kinetic_energy": "O 96%"}, {"frequency_cm-1": 404, "symmetry": "Bu (⊥ b)", "relative_intensity": 5, "raman_active": false, "kinetic_energy": "O 88%"}, {"frequency_cm-1": 453, "symmetry": "Ag", "relative_intensity": null, "raman_active": true, "kinetic_energy": "O 98%"}, {"frequency_cm-1": 470, "symmetry": "Bu (⊥ b)", "relative_intensity": 42, "raman_active": false, "kinetic_energy": "O 86%"}, {"frequency_cm-1": 515, "symmetry": "Ag", "relative_intensity": null, "raman_active": true, "kinetic_energy": "O 98%"}, {"frequency_cm-1": 605, "symmetry": "Au (∥ b)", "relative_intensity": 100, "raman_active": false, "kinetic_energy": "O 95%", "motion": "stretches Ta–O"}, {"frequency_cm-1": 700, "symmetry": "Bu (⊥ b)", "relative_intensity": 75, "raman_active": false, "kinetic_energy": "O 93%", "motion": "stretches Ta–O"}, {"frequency_cm-1": 745, "symmetry": "Ag", "relative_intensity": null, "raman_active": true, "kinetic_energy": "O 93%", "motion": "stretches Ta–O"}, {"frequency_cm-1": 752, "symmetry": "Bg", "relative_intensity": null, "raman_active": true, "kinetic_energy": "O 98%", "motion": "stretches Ta–O"}, {"frequency_cm-1": 805, "symmetry": "Bu (⊥ b)", "relative_intensity": 22, "raman_active": false, "kinetic_energy": "O 97%", "motion": "stretches Ta–O"}, {"frequency_cm-1": 846, "symmetry": "Ag", "relative_intensity": null, "raman_active": true, "kinetic_energy": "O 95%", "motion": "stretches Ta–O"}]}, "structure": {"cell": {"a": 9.879, "b": 3.739, "c": 6.822, "beta": 116.26}, "sites": [["Ta", "4i", 0.1814, 0, 0.6399], ["V", "2a", 0, 0, 0], ["O", "4i", 0.0158, 0, 0.7009], ["O", "4i", 0.3032, 0, 0.4352], ["O", "4i", 0.3497, 0, 0.9013]], "relaxed_in": "r²SCAN+U (U = 1 eV on V)", "starting_structure": "a calculated one from the Open Quantum Materials Database"}, "ground_state": {"method": "r²SCAN+U", "program": "dft", "energy_above_hull_meV_per_atom": 91, "magnetic_order": "antiferromagnetic"}, "notes_on_the_results": {"notes": ["The Born charges, as means over directions and each element's atoms, are 5.68 for Ta, 2.29 for V and −2.28 for O. A line's dipole needn't follow from the mean Born charges, since their principal values run from 4.45 to 6.53 for Ta and from −4.63 to −0.95 for O.", "The remaining notes are on the crystal's structure and ground state.", "The crystal lies 91 meV per atom above another structure of this formula, a measured one (COD 1001151) in space group P4_2/mnm."]}, "run_times": {"this_property": ["r²SCAN+U finite-difference Γ-point phonons with their ground state (18 atoms, 80 k-points, spin-polarised): 6.0 min on 16 vCPUs (AMD EPYC).", "r²SCAN+U single point with Berry-phase polarisation, 19 runs (18 atoms, 192 k-points, spin-polarised): 16 s to 1.8 min each on 16 vCPUs, summing to 12 min.", "HSE06 single point (18 atoms, 25 k-points, spin-polarised): 24 s on 16 vCPUs (AMD EPYC).", "HSE06 DFPT permittivity and Born charges with their ground state (18 atoms, 25 k-points, spin-polarised): 9.4 min on 32 vCPUs (Intel Xeon).", "Together these used 10 vCPU-hours."]}}